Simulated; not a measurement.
{"formula": "TlBr", "space_group": "Pm-3m", "property": "the elastic constants, and the bulk, shear and Young's moduli", "method": {"name": "small strains, starting from the crystal as relaxed in MS2", "program": "VASP 6.6.1", "run_in": "MS2", "as_run": ["VASP strained the relaxed crystal, in MS2."], "in_general": "The cell is strained slightly along each independent direction, its atoms are relaxed, and the elastic constants are read from the stresses, in the ground state's own method and magnetic order. The moduli are Hill's means for a dense polycrystal at 0 K. They say how a perfect crystal gives at first, and nothing of when it yields or breaks. Our DFT code, VASP or ABINIT gives the forces and stresses, and our own scripts fit the constants to them. Outside our DFT code they also relax the atoms, and they correct VASP's stress for its cutoff."}, "notes": ["VASP strained the relaxed crystal, in MS2."], "values": {"bulk_modulus_in_GPa": 25, "shear_modulus_in_GPa": 11, "Young's_modulus_in_GPa": 28}, "structure": {"cell": {"a": 3.962}, "sites": [["Tl", "1a", 0, 0, 0], ["Br", "1b", 0.5, 0.5, 0.5]], "relaxed_in": "MS2", "starting_structure": "a measured one from the Crystallography Open Database"}, "notes_on_the_results": {"notes": ["Elastic constants in GPa (atoms relaxed under strains of about 1%): C₁₁ = 41.9, C₁₂ = 16.4, C₄₄ = 9.3.", "A polycrystal, by Hill's mean: bulk modulus 24.9 GPa, shear modulus 10.5 GPa, Young's modulus 27.7 GPa, Poisson's ratio 0.31."]}, "run_times": {"this_calculation": ["The learned potential PET-OMat, finite-difference Hessian to precondition DFT's relaxation, 2 runs (2 atoms): 1 s each on 4 vCPUs (AMD EPYC).", "VASP, MS2 relaxation in a fixed cell for the elastic constants, 2 runs (2 atoms, 250 k-points, 1 step): 22 s each on 4 vCPUs (Intel Xeon).", "Together these used 3.1 vCPU-minutes."]}}